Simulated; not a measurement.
{"formula": "SnO2", "space_group": "Pa-3", "property": "phonon spectrum", "method": {"name": "harmonic phonons by finite displacements in r²SCAN", "program": "The DFT code for the forces and phonopy 4.13 for the interpolation, with our own scripts for the force constants and sums", "known_error": "In our tests of r²SCAN on insulators without moments, the highest optical frequency at Γ, without any longitudinal shift, was typically 1.3% from the measured one (91 crystals) and the entropy at 298 K 1.2% (62), with nine in ten within about 6 and 4%, but one soft polar mode was 30% too low."}, "notes": ["The force constants are from frozen waves at 4 distinct wavevectors, on a superlattice that is at least 10 Å across.", "The LO–TO splitting is from Born charges and ε∞ found by perturbation theory with r²SCAN.", "The optical frequencies at Γ are without the shift of the longitudinal modes.", "The sums over the modes are given whether or not the crystal survives to each temperature, and leave out anharmonicity and thermal expansion.", "An instability between the calculated wavevectors could be missed, as could a weak one to a uniform strain.", "The Debye temperature is that of a Debye spectrum with the same mean frequency, and can lie far from the usual one, which rests on the sound waves.", "The dispersion's lines are in the reciprocal axes of the conventional cell, and run from Γ up to the wave that doubles the primitive cell. A point with * is interpolated, which is least sure for the lowest branches, and can make a real mode imaginary. At ζ = 0 the longitudinal modes have their shift for that direction.", "The values leave out spin–orbit coupling.", "The remaining notes are on the crystal's structure and ground state.", "The gap of an oxide of Zn, Cd, In or tetravalent Sn in r²SCAN is often half the real one."], "values": {"has_imaginary_modes": false, "highest_frequency_cm-1": 693, "optical_frequencies_at_gamma_cm-1": [110, 110, 110, 175, 175, 176, 225, 225, 225, 255, 301, 301, 301, 330, 330, 330, 345, 448, 448, 471, 471, 471, 546, 546, 546, 634, 634, 634, 634, 634, 656, 656, 656], "highest_longitudinal_frequency_at_gamma_cm-1": 693, "frequencies_at_zone_boundary_cm-1": {"X": [103, 103, 120, 120, 152, 152, 185, 185, 219, 219, 245, 245, 246, 246, 260, 260, 320, 320, 369, 369, 455, 455, 488, 488, 563, 563, 578, 578, 584, 584, 631, 631, 665, 665, 679, 679], "R": [104, 104, 104, 104, 139, 139, 139, 139, 264, 264, 264, 264, 270, 270, 270, 270, 368, 368, 368, 368, 493, 493, 493, 493, 582, 582, 582, 582, 584, 584, 584, 584, 661, 661, 661, 661], "M": [108, 108, 108, 108, 180, 180, 180, 180, 228, 228, 228, 228, 258, 258, 258, 258, 356, 356, 356, 356, 498, 498, 498, 498, 560, 560, 560, 560, 596, 596, 596, 596, 672, 672, 672, 672]}, "dispersion_cm-1": {"(ζ, 0, 0)": {"ζ = 0": [0, 0, 0, 110, 110, 134, 175, 175, 176, 225, 225, 255, 271, 301, 301, 307, 330, 330, 330, 345, 448, 448, 471, 471, 546, 546, 546, 599, 634, 634, 634, 634, 656, 656, 656, 693], "ζ = 1/4*": [61, 64, 110, 129, 131, 138, 161, 168, 199, 228, 229, 232, 271, 279, 288, 297, 311, 327, 348, 366, 449, 465, 472, 487, 525, 557, 559, 594, 612, 616, 630, 635, 659, 665, 666, 690], "ζ = 1/2": [103, 103, 120, 120, 152, 152, 185, 185, 219, 219, 245, 245, 246, 246, 260, 260, 320, 320, 369, 369, 455, 455, 488, 488, 563, 563, 578, 578, 584, 584, 631, 631, 665, 665, 679, 679]}, "(ζ, ζ, 0)": {"ζ = 0": [0, 0, 0, 110, 110, 134, 175, 175, 176, 225, 225, 255, 271, 301, 301, 307, 330, 330, 330, 345, 448, 448, 471, 471, 546, 546, 546, 599, 634, 634, 634, 634, 656, 656, 656, 693], "ζ = 1/4*": [75, 89, 125, 133, 139, 154, 160, 178, 204, 222, 229, 230, 263, 272, 273, 288, 322, 345, 347, 371, 467, 470, 486, 503, 523, 551, 555, 586, 602, 613, 617, 626, 666, 666, 670, 685], "ζ = 1/2": [108, 108, 108, 108, 180, 180, 180, 180, 228, 228, 228, 228, 258, 258, 258, 258, 356, 356, 356, 356, 498, 498, 498, 498, 560, 560, 560, 560, 596, 596, 596, 596, 672, 672, 672, 672]}, "(ζ, ζ, ζ)": {"ζ = 0": [0, 0, 0, 110, 110, 134, 175, 175, 176, 225, 225, 255, 271, 301, 301, 307, 330, 330, 330, 345, 448, 448, 471, 471, 546, 546, 546, 599, 634, 634, 634, 634, 656, 656, 656, 693], "ζ = 1/4*": [88, 88, 116, 138, 138, 154, 189, 191, 191, 228, 228, 232, 264, 264, 277, 285, 335, 349, 349, 372, 479, 479, 501, 501, 537, 537, 558, 585, 603, 603, 610, 610, 668, 669, 669, 680], "ζ = 1/2": [104, 104, 104, 104, 139, 139, 139, 139, 264, 264, 264, 264, 270, 270, 270, 270, 368, 368, 368, 368, 493, 493, 493, 493, 582, 582, 582, 582, 584, 584, 584, 584, 661, 661, 661, 661]}}, "density_of_states": {"bin_width_cm-1": 40, "percent_of_modes": [0, 1, 7, 8, 6, 9, 12, 2, 6, 4, 0, 4, 7, 5, 11, 6, 10, 1]}, "mean_frequency_cm-1": 382, "mean_frequency_by_element_cm-1": {"Sn": 203, "O": 472}, "debye_temperature_of_the_mean_frequency_K": 733, "widest_gap_cm-1": 76, "branch_groups": [{"branches": 20, "range_cm-1": [0, 372], "kinetic_energy_percent": {"Sn": 57, "O": 43}}, {"branches": 12, "range_cm-1": [448, 635], "kinetic_energy_percent": {"O": 97}}, {"branches": 4, "range_cm-1": [656, 693], "kinetic_energy_percent": {"O": 96}}], "zero_point_energy_meV_per_atom": 71.1, "vibrational_free_energy_meV_per_atom": {"50 K": 71, "100 K": 70, "200 K": 62, "298 K": 48, "600 K": -32, "1000 K": -193}, "vibrational_entropy_J_per_K_mol_atoms": {"50 K": 0.8, "100 K": 3.8, "200 K": 11.0, "298 K": 17.5, "600 K": 32.3, "1000 K": 44.3}, "isochoric_heat_capacity_J_per_K_mol_atoms": {"50 K": 2.2, "100 K": 6.9, "200 K": 14.2, "298 K": 18.5, "600 K": 22.9, "1000 K": 24.2}, "isochoric_specific_heat_at_298_K_J_per_g_K": 0.367, "mean_on_site_force_constant_N_per_m": {"Sn": 371, "O": 235}, "rms_displacement_along_one_axis_at_298_K_Å": {"Sn": 0.055, "O": 0.07}, "rms_displacement_along_one_axis_at_0_K_Å": {"Sn": 0.03, "O": 0.052}}, "measured": ["Measured on SnO2 (P42/mnm): Debye temperature 570 K.", "Measured on SnO2 (rutile, P42/mnm): Debye temperature 563 K.", "Measured on SnO2 (cassiterite, P42/mnm): heat capacity 52.6 J/(mol K), or 17.5 J/(K·mol of atoms) (298.15 K).", "Measured on SnO2 (cassiterite, P42/mnm): heat capacity 17.5 J/(K·mol of atoms) (298.15 K).", "Measured on SnO2 (P42/mnm): heat capacity 52.59 J/(mol K), or 17.53 J/(K·mol of atoms) (298.15 K, evaluated compilation).", "Measured on SnO2 (rutile (cassiterite), P42/mnm): highest zone-centre phonon 773 cm⁻¹ (Raman).", "Measured on SnO2 (rutile, P42/mnm): highest zone-centre phonon 776 cm⁻¹ (single crystal, B2g, Raman).", "Measured on SnO2 (rutile, P42/mnm): highest zone-centre phonon 777 cm⁻¹ (single crystal, B2g mode).", "Measured on SnO2 (tetragonal, P42/mnm): standard entropy 49.04 J/(mol K) (298 K).", "Measured on SnO2 (tetragonal, P42/mnm): standard entropy 49 J/(mol K), or 16.3 J/(K·mol of atoms) (298.15 K).", "Measured on SnO2 (P42/mnm): standard entropy 49.04 J/(mol K) (298.15 K)."], "structure": {"cell": {"a": 5.101}, "sites": [["Sn", "4a", 0, 0, 0], ["O", "8c", 0.3397, 0.3397, 0.3397]], "relaxed_in": "r²SCAN", "starting_structure": "a calculated one from the Materials Project"}, "ground_state": {"method": "r²SCAN", "program": "dft", "energy_above_hull_meV_per_atom": 99, "magnetic_order": "none"}, "notes_on_the_results": {"notes": ["The zone's boundary is listed only where a wave doubles the cell. The softest mode there has 86% of its kinetic energy on Sn and 14% on O, and moves the atoms mostly across the wavevector. Sn moves furthest.", "The remaining notes are on the crystal's structure and ground state.", "The crystal lies 99 meV per atom above another structure of this formula, one from the Materials Project in space group P4_2/mnm."]}, "run_times": {"this_property": ["r²SCAN single point (12 atoms, 6×6×6 k-mesh): 11 s on 4 vCPUs (AMD EPYC).", "r²SCAN single point, 16 runs: from 7 s (12 atoms, 6×6×6 k-mesh) to 24 s (24 atoms, 108 k-points) on 16 vCPUs (AMD EPYC), summing to 4.5 min.", "r²SCAN DFPT permittivity and Born charges with their ground state (12 atoms, 108 k-points, further k-points of its own for the field's response): 16 s on 16 vCPUs (AMD EPYC).", "phonopy, phonon spectrum and thermal properties from given force constants (12 atoms): 3 s on 4 vCPUs (Intel Xeon).", "phonopy, phonon density of states from given force constants (12 atoms): 1 s on 4 vCPUs (Intel Xeon).", "phonopy, phonon dispersion from given force constants (12 atoms): 2 s on 4 vCPUs (Intel Xeon).", "Together these used 77 vCPU-minutes."]}}